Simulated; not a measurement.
{"formula": "SrLa2Rh", "space_group": "R3m", "property": "electric field gradients and quadrupole couplings", "method": {"name": "r²SCAN", "program": "dft", "known_error": "In our tests on 74 crystals, none a known magnet or with a U, 83 quadrupole couplings lay typically 10% from the measured ones, but small ones can be far off, and in four salts with nearly degenerate d orbitals Fe's Mössbauer splittings were mostly 1.6 to 3 times too large."}, "notes": ["The gradients are those of the magnetic state, whose order, uneven filling of the orbitals or slight distortion can give a site a gradient or an asymmetry that the structure's symmetry forbids. An NQR line leaves out the hyperfine field of that order, which would split it.", "The remaining notes are on the crystal's structure and ground state.", "r²SCAN can give a metal moments that are too large, or that the real one lacks, and can choose the wrong order."], "caution": "Some of these results are doubtful; see the notes after them.", "structure": {"cell": {"a": 4.208, "c": 30.643}, "sites": [["Sr", "3a", 0, 0, 0], ["La", "3a", 0, 0, 0.2184], ["La", "3a", 0, 0, 0.452], ["Rh", "3a", 0, 0, 0.8359]], "relaxed_in": "r²SCAN", "starting_structure": "a calculated one from the Alexandria database"}, "values": {"sites": null}, "ground_state": {"method": "r²SCAN", "program": "dft", "energy_above_hull_meV_per_atom": 13, "magnetic_order": "antiferromagnetic"}, "notes_on_the_results": {"notes": ["The gradients are for atoms at rest. Vzz is the tensor's principal value of largest size, in 10²¹ V/m², and η its asymmetry. C_Q is the size of eQVzz/h, for ¹³⁹La, which has spin 7/2 and Q = +206 mb (Stone, IAEA, INDC(NDS)-0833, 2021). A site's number counts its element's sites in the structure's order. None is given as a value, since a gradient at La didn't settle.", "At La1, Vzz = +2.04 along c and η = 0, so ¹³⁹La has C_Q = 10.2 MHz and its highest NQR line at 2.18 MHz. A coarser mesh of k-points changes it by 12%.", "The gradient at La2 didn't settle, since its Vzz of about +1.94 changes by 0.97 on a coarser mesh of k-points.", "Vzz at other sites: Sr +0.11, Rh −2.78. Vzz at Sr and Rh is unsure, since it changes much with the k-points.", "At another element's site that isn't called unsure, a coarser mesh of k-points may change the gradient by up to a quarter, or by 0.04 × 10²¹ V/m² where it is small."]}, "run_times": {"this_property": ["r²SCAN single point with electric field gradients, 2 runs (8 atoms, spin-polarised): 2.4 min (675 k-points) and 7.4 min (1,600 k-points) on 16 vCPUs (AMD EPYC)."]}}